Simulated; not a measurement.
{"formula": "TmZn", "space_group": "Pm-3m", "property": "relaxed structure and ground state", "method": {"name": "PBE0", "program": "our DFT code", "in_general": "The crystal is relaxed with density functional theory in our DFT code, a plane-wave PAW code, using PBE0, a hybrid functional with a quarter of exact exchange, with spin. DFT starts from a learned potential's guess (PET-MAD or PET-OMat) where that lies near the starting structure, and from the starting structure too where the guess goes far. A few collinear magnetic orders are tried wherever a moment survives, and the relaxation keeps the starting symmetry unless such an order lowers it. All this is at 0 K, for perfectly ordered crystals, without zero-point energy, spin–orbit coupling, a Hubbard U or long-range dispersion forces. Here r²SCAN relaxes each crystal first and searches its magnetic orders. PBE0 then relaxes it again on a coarser k-mesh, and its energy is corrected to the usual mesh by the change that r²SCAN shows between the two. In HSE06, where we tested it, that leaves an error of about 2 meV per atom in an insulator, and up to 20 in a metal. Where both functionals give a crystal no moments and a gap of over 0.15 eV, and r²SCAN shows that the coarser mesh displaces its structure, that is corrected in the same way.", "caveats": ["Holding 4f in the core can leave false steps in formation energy against La and Lu, which keep it in the valence. We haven't measured them in PBE0. A frozen 4f shell overstates the lanthanides' contraction. In our r²SCAN tests against measured cells, insulators' volumes were typically 2% too large with Pr or Nd and 1 to 2% too small with Dy to Tm, against 0.5% too large with Y, La or Lu.", "Our PAW files hold the 4f electrons of Tm in the core, as those of a trivalent ion, so its 4f moments and levels are left out unless a method treats that shell by name."]}, "notes": ["Tm is calculated as trivalent, with its 4f electrons held in the core, so their moment and levels are left out. Its PAW file is pslibrary's, regenerated by Quantum ESPRESSO 7.5's atomic code with an added f projector that was set by agreement with VASP.", "Holding 4f in the core can leave false steps in formation energy against La and Lu, which keep it in the valence. We haven't measured them in PBE0. A frozen 4f shell overstates the lanthanides' contraction. In our r²SCAN tests against measured cells, insulators' volumes were typically 2% too large with Pr or Nd and 1 to 2% too small with Dy to Tm, against 0.5% too large with Y, La or Lu.", "PBE0 began from r²SCAN's result, and ran on a coarser k-mesh. Its energy is corrected to the usual mesh by the change that r²SCAN shows between the two, which in a metal leaves it uncertain by 5 to 20 meV per atom."], "values": {"volume_Å3_per_atom": 21.86, "density_g_per_cm3": 8.9, "band_gap_eV": 0.0, "magnetic_order_without_4f_moments": "none"}, "structure": {"cell": {"a": 3.523}, "sites": [["Tm", "1a", 0, 0, 0], ["Zn", "1b", 0.5, 0.5, 0.5]], "relaxed_in": "PBE0", "starting_structure": "a measured one from the Crystallography Open Database", "before_relaxation": {"space_group": "Pm-3m", "cell": {"a": 3.514}, "sites": [["Tm", "1a", 0, 0, 0], ["Zn", "1b", 0.5, 0.5, 0.5]]}}, "measured": ["Measured at an unlisted temperature: a = 3.514 Å (Sov. J. Contemp. Phys. 25, 24, 1990; COD 1539463). The relaxed volume is 0.8% larger."], "notes_on_the_results": {"notes": ["Relaxed TmZn: space group Pm-3m, 2 atoms in the primitive cell, 21.86 Å³ per atom, 8.90 g/cm³", "Neighbours: Tm has 8 Zn at 3.05 Å and 6 Tm at 3.52 Å. Zn has 8 Tm at 3.05 Å [cube]. The shortest Zn–Zn distance is 3.52 Å.", "Formation energy: −0.373 eV per atom, from hcp Tm (space group P6_3/mmc, with weak antiferromagnetic 5d moments in PBE0) and hcp Zn (space group P6_3/mmc).", "Magnetism: no moments. Tm's 4f moment is left out, since its 4f electrons are held in the core. No lower state with moments came from a search in r²SCAN.", "r²SCAN had relaxed the crystal to 21.23 Å³ per atom.", "Band gap (PBE0): none, so it is a metal."]}, "run_times": {"this_calculation": ["The learned potential PET-OMat, first guess at the structure, which DFT may not use (2 atoms): 7 s on 4 vCPUs (Intel Xeon).", "Our DFT code, r²SCAN single point, 15 runs: from 1 s (2 atoms, 11×11×11 k-mesh) to 26 s (4 atoms, 864 k-points, spin-polarised, light settings) on 4 vCPUs, summing to 2.4 min.", "Our DFT code, r²SCAN relaxation, 2 runs (2 atoms): 20 s (2,000 k-points, 6 steps) and 22 s (5,324 k-points, 4 steps) on 4 vCPUs (Intel Xeon).", "Our DFT code, PBE0 relaxation (2 atoms, 11×11×11 k-mesh, 4 steps): 3.0 min on 16 vCPUs (AMD EPYC).", "Together these used 61 vCPU-minutes."]}}